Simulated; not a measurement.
{"formula": "MgRu2P", "space_group": "Cmcm", "property": "relaxed structure and formation energy", "method": {"name": "r²SCAN", "program": "dft", "known_error": "On compounds other than oxides and halides in our tests, it missed measured formation enthalpies by 0.06 eV per atom and volumes by 1.6% on average. Its competing phases and elements may have used any of our builds. Put on one zero, their energies agreed within 0.13 meV per atom in nine of ten, but about one magnetic run in fifty ended in another state."}, "notes": ["A learned potential took the relaxation's first steps, and DFT finished it. No distortion of lower symmetry was looked for, except any that an order of spins or orbitals brings, so the crystal may be unstable against one.", "The hull is built from a list of measured and predicted phases of these elements, in the same method. Most of those were relaxed by a learned potential and then loosely by DFT, which in a few left the potential's cell as it was.", "In our tests the cohesive energies of 22 transition metals missed by 0.4 eV per atom on average, and a compound carries its elements' errors in proportion.", "The states at the Fermi level are averaged over about 0.1 eV.", "The formation energy is relative to hcp Mg, hcp Ru and black P (measured enthalpies usually start from red P or else from white P, which lies higher).", "Our list of phases has no other structure of this formula, so none was compared."], "values": {"formation_energy_eV_per_atom": -0.506, "energy_above_hull_meV_per_atom": 14, "cohesive_energy_eV_per_atom": 4.93, "band_gap_eV": 0.0, "states_at_fermi_level_per_eV_per_atom": 0.43, "unenhanced_sommerfeld_coefficient_mJ_per_K2_per_mol_of_atoms": 1.02, "density_g_per_cm3": 7.48, "volume_Å3_per_atom": 14.29, "magnetic_order": "none", "dimensions_of_bonding": 3, "is_polar": false, "nearest_neighbours_Å": {"Ru–P": 2.3, "Mg–P": 2.67}, "neighbours": {"Mg": "1 P at 2.67 Å and 8 Ru (4 at 2.75 and 4 at 2.83 Å)", "Ru": "3 P (1 at 2.30 and 2 at 2.32 Å), 4 Mg (2 at 2.75 and 2 at 2.83 Å) and 6 Ru at 2.98 to 3.12 Å", "P": "6 Ru (2 at 2.30 and 4 at 2.32 Å) and 1 Mg at 2.67 Å"}, "shortest_distances_of_other_pairs_Å": {"Mg–Mg": 3.06}, "lowest_mixture_of_other_formulas": [{"formula": "MgRuP", "space_group": "Pnma", "share_of_atoms": 0.75, "formation_energy_eV_per_atom": -0.694, "structure_is_from": "OQMD"}, {"formula": "Ru", "share_of_atoms": 0.25}], "energy_above_that_mixture_meV_per_atom": 14}, "structure": {"cell": {"a": 3.116, "b": 12.021, "c": 6.103}, "sites": [["Mg", "4c", 0, 0.0074, 0.25], ["Ru", "8f", 0, 0.3557, 0.0049], ["P", "4c", 0, 0.7855, 0.25]], "relaxed_in": "r²SCAN", "before_relaxation": {"source": "a calculated one from the Alexandria database", "space_group": "Cmcm", "cell": {"a": 3.134, "b": 12.12, "c": 6.147}, "sites": [["Mg", "4c", 0, 0.0077, 0.25], ["Ru", "8f", 0, 0.3558, 0.0048], ["P", "4c", 0, 0.7851, 0.25]]}}, "notes_on_the_results": {"notes": ["Through its 3 P, Ru shares edges with 3 Ru, and corners with 9 Ru (Ru–P–Ru 84 to 137°). That count leaves out Mg.", "The relaxed crystal is itself among the listed phases, one from Alexandria.", "No lower state came from starting with parallel or opposed spins."]}, "run_times": {"relaxation_and_ground_state": ["The learned potential PET-MAD, first guess at the structure, which DFT may not use (8 atoms): 13 s on 4 vCPUs (Intel Xeon).", "r²SCAN single point, 9 runs: from 5 s (8 atoms, 288 k-points, light settings) to 20 s (16 atoms, 144 k-points, spin-polarised, light settings) on 4 vCPUs, summing to 1.8 min.", "r²SCAN single point, 2 runs (8 atoms, 270 k-points, spin-polarised, light settings): 3 s each on one H100 GPU.", "r²SCAN single point (16 atoms, 144 k-points, spin-polarised, light settings): 6 s on 16 vCPUs (AMD EPYC).", "r²SCAN relaxation (8 atoms, 400 k-points, 6 steps): 11 s on 4 vCPUs (AMD EPYC).", "r²SCAN single point with band energies (8 atoms, 400 k-points, bands at 330 k-points): 3 s on one H100 GPU.", "Together these used 10 vCPU-minutes and 9 s of an H100."]}}